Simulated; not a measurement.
{"formula": "Sc2Ru2Ga", "space_group": "Immm", "property": "orbital make-up of the electronic states", "method": {"name": "r²SCAN, with Löwdin's projections of the states", "program": "our DFT code", "known_error": "In our tests on 61 crystals, our DFT code and VASP agreed within 0.05 eV on a centre and 1 point on a share nine times in ten, but another choice of orbitals often changes a share by 10 to 60% of itself, and typically moves a centre by 0.1 eV, or by 0.3 for an early metal's d and 0.7 for a metal's p."}, "notes": ["Our DFT code projects the states on free atoms' orbitals, made orthogonal by Löwdin's method, and our own script averages over energy, so counts and shares are approximate.", "A shell's centre is the mean energy of the middle 80% of its filled states, over all its element's atoms, and its marks are the means around their 10% and 90% points. Its count includes its share of the bonds, so a formally empty shell has one too.", "Energies are from the Fermi level, and states are counted down to −12 eV, or −17 for Sc 3d, Ga 4s and Ga 4p. A shell may have gaps between its marks, so its centre is a mean and needn't be a level. Weight in a distant band can pull a mark far out, and the centre too.", "Densities of states are of both spins, and are converged to about 5%, except beside narrow peaks and in dips. Those at the Fermi level are averaged over about 0.1 eV, so beside a steep edge they take in its tail.", "The rest of the states lies in shells that aren't named, such as most elements' outer s, or in no orbital, as between the atoms. Most metals' empty p shells aren't projected on, so their neighbours' counts and shares take in part of that weight.", "The d shell of Sc is wide enough to take in part of the neighbours' states, so its weight in the filled states and at the Fermi level can be too high."], "values": {"filled_shells": {"Sc 3d": {"electrons_per_atom": 1.7, "centre_eV": -2.05, "lower_mark_eV": -4.3, "upper_mark_eV": -0.4}, "Ru 4d": {"electrons_per_atom": 7.5, "centre_eV": -2.23, "lower_mark_eV": -3.8, "upper_mark_eV": -0.8}, "Ga 4s": {"electrons_per_atom": 1.2, "centre_eV": -6.97, "lower_mark_eV": -7.9, "upper_mark_eV": -2.6}, "Ga 4p": {"electrons_per_atom": 2.3, "centre_eV": -3.04, "lower_mark_eV": -4.5, "upper_mark_eV": -0.9}}, "states_at_the_fermi_level_per_eV_per_atom": 0.56, "mean_states_per_eV_per_atom_in_ranges_from_the_fermi_level": {"−1.5 to 0 eV": 0.89, "−0.3 to 0 eV": 0.66, "0 to 0.3 eV": 0.54, "0 to 1.5 eV": 0.78}, "shares_at_the_fermi_level_percent": {"Ru 4d": 49, "Sc 3d": 26, "Ga 4p": 11, "Ga 4s": 1, "the rest": 13}, "states_at_the_fermi_level_per_eV_per_atom_of_its_element": {"Sc 3d": 0.37, "Ru 4d": 0.69, "Ga 4s": 0.037, "Ga 4p": 0.3}}, "structure": {"cell": {"a": 4.108, "b": 5.514, "c": 7.737}, "sites": [["Sc", "4i", 0, 0, 0.2913], ["Ru", "4g", 0, 0.2772, 0], ["Ga", "2b", 0, 0.5, 0.5]], "relaxed_in": "r²SCAN", "starting_structure": "a calculated one from the Alexandria database"}, "ground_state": {"method": "r²SCAN", "program": "our DFT code", "energy_above_hull_meV_per_atom": 86, "magnetic_order": "none"}, "notes_on_the_results": {"notes": ["Within 1.5 eV of the Fermi level the density of states, per eV and atom and averaged over about 0.1 eV, is highest (1.74) at −1.30 eV. It stays above half of that from −2.43 to −1.07 eV, which reaches beyond those 1.5 eV. Within 1.5 eV of the Fermi level it is lowest (0.52) at +0.10 eV."]}, "run_times": {"this_property": ["Our DFT code, r²SCAN single point with density of states (5 atoms, 11×11×11 k-mesh, 20×20×20 k-mesh for the density of states): 23 s on 16 vCPUs (AMD EPYC)."]}}